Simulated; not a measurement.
{"formula": "Ag2TeO3", "space_group": "P2_1/c", "property": "point defect", "of": {"defect": "Pm on Ag's site", "site": ["Ag", "4e", 0.2635, 0.0737, 0.3861]}, "method": {"name": "r²SCAN supercell at one k-point, searched from several starting structures in PBEsol, corrected for its size, and set against HSE06's band edges, with the 4f electrons of Pm held in the core, as many as Pm³⁺ has", "program": "VASP 6.6.1, with our DFT code for the band edges and the permittivity, and pydefect 0.10.1 for the correction", "known_error": "This sort of defect wasn't checked systematically, but donors' levels deeper than 0.1 eV were 0.4 eV from measured ones on average, and anion vacancies' 0.6 eV; any level at which the 4f shell of Pm gains or loses an electron is missing, and so is any charge that needs one; formation energies were 0.5 eV off for Schottky and Frenkel pairs, nearly all in halides, and a like calculation of neutral oxygen vacancies was 0.8 eV off."}, "notes": ["Charges from +2 to 0 were calculated, in a supercell of 96 atoms whose images lie 11.8 Å apart. There, at one mean-value k-point, away from Γ, VASP relaxed eleven defect structures with PBEsol, and then, with r²SCAN, the best at each charge that the defect held. A relaxation stops, often at its first step in the second functional, once it is predicted to gain under 4 meV more in the first or 8 meV in the second, and that gain is counted. One that runs out of steps may have up to 50 meV left. The size correction (after Kumagai and Oba) uses a static permittivity of 10.0 to 13.6 by axis. Of two sites it is on the one that is lowest at a charge of +2, by 0.50 eV in PBEsol. Its other charges were started only there, and on another site its levels may differ.", "The band edges are HSE06's, by our DFT code, 3.1 eV apart. Aligned by the mean electrostatic potential, HSE06's valence-band top lies 0.80 eV below r²SCAN's, and its conduction-band bottom 0.32 eV above r²SCAN's, whose gap is 2.00 eV with the supercell's settings. These values leave out spin–orbit coupling, which narrows the ground state's gap by 0.03 eV. Unless it is said below, a deep level stays put while those edges move, so its depth changes by that edge's shift.", "Only the nearest neighbours are listed, so longer bonds may be left out.", "The remaining notes are on the crystal's structure and ground state.", "r²SCAN puts Cu's and Ag's filled d levels too high, so such a compound's gap is typically 0.8 to 1.5 eV too narrow, and can close."], "caution": "Some of these results are doubtful; see the notes after them.", "values": {"stable_charges": null, "transition_levels": null, "formation_energy_with_fermi_level_at_valence_band_top_eV": null, "formation_energy_with_fermi_level_in_mid_gap_eV": null}, "structure": {"cell": {"a": 4.912, "b": 10.467, "c": 7.149, "beta": 93.43}, "sites": [["Ag", "4e", 0.2635, 0.0737, 0.3861], ["Ag", "4e", 0.2625, 0.7521, 0.8867], ["Te", "4e", 0.2427, 0.0978, 0.8642], ["O", "4e", 0.1409, 0.611, 0.6277], ["O", "4e", 0.2424, 0.531, 0.1799], ["O", "4e", 0.2753, 0.2377, 0.6997]], "relaxed_in": "r²SCAN", "starting_structure": "a measured one from the Crystallography Open Database"}, "ground_state": {"method": "r²SCAN", "program": "our DFT code", "energy_above_hull_meV_per_atom": 32, "magnetic_order": "none"}, "notes_on_the_results": {"notes": ["The defect's levels aren't settled, since at a charge of +1 and 0 the whole cell rearranged. Started from the same rearrangement, the perfect supercell gains nothing that matters in PBEsol, so the rearrangement is the defect's own, and reaches too far for this cell.", "The study goes on without counting those runs of the defect, so none of the numbers below is settled. That leaves no calculated state at a charge of +1 and 0, though one there may be stable. It may lie far lower, so any formation energy below may be far too high, and any charge beyond those that were calculated is a guess. As the Fermi level rises through the gap, the defect's charge goes from +2 to +1, then 0. (+2/+1) isn't settled: at a charge of +1, the search for a trapped electron found only one that has at most a quarter of its orbital on any one atom, and whose depth this method can't give. Such a carrier can still be a small polaron that one atom shares with its neighbours. By r²SCAN or r²SCAN+rVV10, with the self-interaction taken out, most that we examined had over two thirds of their orbital on seven atoms. (+1/0) isn't settled: at a charge of +1, the search for a trapped electron found only one that has at most a quarter of its orbital on any one atom, and whose depth this method can't give. It isn't known whether the defect can turn negative.", "At a charge of +2, it has 6 O at 2.30 to 2.48 Å, where Ag had 6 O at 2.38 to 2.82 Å.", "Formation energy, not settled: 2.34 eV with the Fermi level in mid-gap (−0.78 eV at the valence-band top and 5.11 eV or less at the conduction-band bottom), with chemical potentials, counted from the elements at 0 K, of −9.16 eV for Pm and −0.01 eV for Ag, in equilibrium with solid TeO₂ from the Materials Project, solid Ag₁₃O₆Te (structure by analogy), solid AgTeO₃ from the Materials Project and solid Pm₂Te₄O₁₁ (structure by analogy). By these energies the crystal can't form from O₂ at 1000 K and 1 bar (−1.10 eV for O), so, of the growths that its competing phases allow, the one that needs the least of that gas is taken, whether or not it is the best. Where the energy is below zero, the defect would form until it had moved the Fermi level. These energies put the crystal 32 meV per atom above its competing phases of other formulas, so it is taken as level with them, which narrows the chemical potentials' range or fixes them.", "At a charge of +1 and 0 at least one starting structure didn't settle, or rearranged the whole cell, and is left out. The 4f electrons of Pm are held in the core, so any band edge, level or trapping that they would bring is left out.", "These further numbers aren't settled. States at a charge of +1 and 0 aren't counted, since the whole cell rearranged. If they are counted, then by r²SCAN's own states, at +2, +1 and 0, the metastable (+1/0) lies 1.48 eV above the valence-band top, (+2/0) lies 1.20 eV below the conduction-band bottom, the metastable (+2/+1) lies 0.77 eV below the conduction-band bottom and the uncounted state at a charge of +1 misses being stable by 0.44 eV. At a charge of +1 the search for a trapped electron found one that is bound by 0.66 eV, but only 17% of it lies on its leading atom. The distortion that traps the electron costs 0.97 eV, so that its light would peak at 1.49 eV."]}, "run_times": {"this_property": ["Our DFT code, r²SCAN single point (24 atoms, 36 k-points): 12 s on 4 vCPUs (AMD EPYC 9R45).", "Our DFT code, HSE06 single point with band energies (24 atoms, 45 k-points, bands at 1 k-point): 5.6 min on 16 vCPUs (AMD EPYC).", "Our DFT code, r²SCAN single point with band energies (24 atoms, 72 k-points, bands at 4 k-points): 14 s on 16 vCPUs (AMD EPYC).", "Our DFT code, r²SCAN DFPT Γ-point phonons, permittivity and Born charges with their ground state (24 atoms, 48 k-points, further k-points of its own for the field's response): 2.0 min on 16 vCPUs (Intel Xeon).", "pydefect, finite-size charge corrections, 11 runs: 2 to 5 s each on 4 vCPUs, summing to 28 s.", "Its runs, timed or not, include those on the perfect crystal, and any on an element, but not those behind its hull of competing phases."]}}